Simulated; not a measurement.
{"formula": "Ta3AsTe3", "space_group": "P6_3/m", "property": "optical response and colour of a metal", "method": {"name": "r²SCAN", "program": "dft", "known_error": "In our tests on 21 metals, its reflectance near 633 nm missed the measured one by 4 percentage points in the median, but by 19 to 28 in copper, TiN and AuAl₂, and in an earlier test by 38 in VN."}, "notes": ["The spectrum is that of independent particles, without local fields or spin–orbit coupling. The free electrons' damping isn't calculated, but taken as 0.1 eV. The transitions between bands are smeared by 0.1 eV, and their lifetimes, which would smooth peaks and dips, are left out.", "A reflectance is a flat surface's at normal incidence, and the colour is that of its mirror reflection in daylight. They and ε are means over polarisations. The film is free-standing and has that mean ε, and the sunlight is AM1.5G. The sphere is far smaller than the wavelength, and a value for a range is a mean over photon energy. The dip is the lowest clear local minimum from 390 to 750 nm, and its place is only rough.", "The lowest plasmon is taken as the first energy at which ε₁ rises through zero with an ε₂ under 2, or under 5 if that zero is sharp. The strongest peak of energy loss can lie far higher. Over 8 eV ε₁ often grazes zero, so the plasmon can be many eV wide, and another zero could have counted. Its energy hasn't been tested against measurement."], "values": {"unscreened_plasma_energy_of_free_electrons_eV": 1.77, "least_unscreened_plasma_energy_over_polarisations_eV": 1.47, "polarisation_of_plasmon_and_onset": "along c", "lowest_plasmon_eV": 19.43, "interband_onset_eV": null, "reflectance_percent": {"450 nm": 36, "550 nm": 36, "633 nm": 37, "650 nm": 39}, "permittivity_at_633_nm": {"ε1": 4.4, "ε2": 10}, "dip_in_reflectance": {"wavelength_nm": 430, "reflectance_percent": 35}, "interband_ε2": {"0.5 eV": 37, "0.75 eV": 23, "1 eV": 18, "1.25 eV": 17, "1.5 eV": 18, "2 eV": 10, "3 eV": 10, "5 eV": 11}, "colour_CIELAB": {"L*": 67, "a*": 0, "b*": 0, "C*": 0}, "sunlight_absorbed_by_an_opaque_piece_percent": 56, "daylight_through_a_10_nm_film_percent": 39, "width_of_hyperbolic_range_eV": 0.0, "absorption_of_a_small_sphere_in_water_um2_per_um3": {"400 to 700 nm": 13, "700 to 1350 nm": 5.5}, "mean_interband_ε2_from_800_to_2500_nm": 21}, "structure": {"cell": {"a": 10.44, "c": 3.543}, "sites": [["Ta", "6h", 0.5048, 0.1225, 0.25], ["As", "2c", "1/3", "2/3", 0.25], ["Te", "6h", 0.3264, 0.2748, 0.25]], "relaxed_in": "r²SCAN", "starting_structure": "a calculated one, made by putting other elements into a structure from the Materials Project or the Crystallography Open Database and relaxing it with the learned potential PET-OMat"}, "ground_state": {"method": "r²SCAN", "program": "dft", "energy_above_hull_meV_per_atom": 28, "magnetic_order": "none"}, "notes_on_the_results": {"notes": ["The free electrons' plasma energy is 1.77 eV (1.5 across c and 2.3 along c). The plasmon is given for light polarised along c, where the crystal conducts best. That polarisation's ε₁ first rises through zero at 0.24 eV, but with an ε₂ of 72 that is too damped to count as a plasmon. The lowest zero that is sharp, or has little loss, is the plasmon at 19.43 eV.", "Up to 8 eV, the mean ε₂ of the transitions between bands has a local peak of 14 at 3.8 eV. For light polarised along c, the ε₂ of the transitions between bands is already over 1 at 0.3 eV, the lowest energy that is looked at, so no onset is given. A clear window, in which it stays under 1 just above the plasmon, is looked for only where the plasmon lies under 5 eV.", "Between 0.5 and 5 eV, a small sphere of it in water absorbs with its most prominent peak at 1.90 eV, where its cross-section for each volume is 13 μm² per μm³ and ε is 2.9 + 11i for the polarisation that absorbs most. By 5 eV that cross-section has risen further, to 41. The sphere's plasmon needs ε₁ near −3.5 and a small ε₂.", "From 3.80 eV to 5.16 eV, ε₁ is negative for one polarisation and positive for another, and that is the widest of several such stretches. But to count as hyperbolic it has to be larger in size than ε₂ in both, and no such range is 0.05 eV wide. Within that stretch it comes nearest at 4.76 eV, where ε is 5.1 + 12i across c and −1.7 + 8.9i along c."]}, "run_times": {"this_property": ["r²SCAN single point with independent-particle optics (14 atoms, 300 k-points, 226 bands, k·p interpolation between the k-points): 45 s on 16 vCPUs (AMD EPYC)."]}}